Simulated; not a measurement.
{"formula": "Cs3RuCl7", "space_group": "P4/mbm", "property": "altermagnetism and spin splitting", "method": {"name": "r²SCAN+rVV10", "program": "dft", "known_error": "Its classing of a given order agreed with a second analysis for all 137 antiferromagnets in our tests, so it is as sure as the calculated order and structure."}, "notes": ["The remaining notes are on the crystal's structure and ground state.", "Without a U, the gap in r²SCAN+rVV10 of a compound with moments on an open d shell can be several times too narrow.", "r²SCAN+rVV10 can choose the wrong magnetic order, or give one to a crystal that really has none."], "caution": "The crystal's structure or ground state is in some doubt; see the notes after the results.", "values": {"is_altermagnet": false, "largest_spin_moment_within_a_sphere_μB": 1.35, "best_other_order_less_best_altermagnet_meV_per_magnetic_atom": -4.6}, "structure": {"cell": {"a": 9.859, "c": 7.109}, "sites": [["Cs", "2a", 0, 0, 0], ["Cs", "4h", 0.1788, 0.6788, 0.5], ["Ru", "2d", 0, 0.5, 0], ["Cl", "2b", 0, 0, 0.5], ["Cl", "4g", 0.1681, 0.6681, 0], ["Cl", "8k", 0.382, 0.882, 0.2313]], "relaxed_in": "r²SCAN+rVV10", "starting_structure": "a calculated one from the Alexandria database"}, "ground_state": {"method": "r²SCAN+rVV10", "program": "dft", "energy_above_hull_meV_per_atom": 35, "magnetic_order": "antiferromagnetic"}, "notes_on_the_results": {"notes": ["In the calculated order, spins are parallel out to 6.97 Å, and opposed in all of the Ru–Ru pairs at 7.11 Å and in none at 9.86 Å. The real crystal's pattern can be another.", "It isn't an altermagnet, since a translation takes one spin's atoms to the other's, which makes the two spins' bands the same at every k-point. Of the orders that were searched, the best altermagnet lies 4.6 meV per Ru higher. That compares the best order of each sort on the structure and k-points of the search's rougher runs, and so leaves out what each gains by relaxing.", "The remaining notes are on the crystal's structure and ground state.", "The ground state leaves out spin–orbit coupling, which is strong on Ru, and can change or remove the moments, and with them the order and any gap."]}}